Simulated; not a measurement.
{"film": "amorphous In–Ga–Zn oxide (In:Ga:Zn = 2:1:1)", "defect": "one added H", "method": "Plane-wave PAW DFT in VASP 6.6.1, with the potentials In_d, Ga_d_GW, Zn, O and H, at 450 eV, in a periodic amorphous cell of about 72 metal atoms, made self-consistent at the one k-point (¼, ¼, ¼). Each run begins with a rough one in PBEsol, which in a charged cell gives a BRMIX warning, as it starts from neutral atoms. Every run is a single point at a structure that r²SCAN relaxed in our DFT code, in a cell that a learned potential had quenched. A defect's structure is a minimum from a search about one site. It needn't be the lowest there, nor its charge the stable one. The cell has one defect for about 100 O, and a uniform background cancels any charge. Its O are matched to the perfect film's by the least movement, which also names any vacant site, and a distance from the defect is from the nearest of that site and its H. r²SCAN and LAK are meta-GGAs, and HSE06 is a screened hybrid. A shift is a core electron's binding energy, as XPS sees it, less its element's mean in the perfect cell. An initial-state shift has no hole, and is that of the depth of r²SCAN's 1s level, for the metals too. A shift with the hole comes from the cost in total energy of taking an electron from one atom's O 1s, In 3d, Ga 2p or Zn 2p shell and out of the cell, while the valence electrons relax, without spin, and the atoms and the other core electrons are held. That cost less the 1s level's depth is set against its mean over eight O, or two atoms of that metal, drawn at random from the perfect cell, and the difference is added to the initial-state shift. A defect's cell is aligned with the perfect one on the levels of the half of the atoms that lie furthest from the defect. The atoms described are any hydroxyl's O, the nearest metal to any H on metal and, where electrons are trapped, the nearby metal or pair of metals whose spheres gain most s electrons in r²SCAN. Beside an H, those must also match the metals that hold the electrons in our DFT code. If that leaves no O or no metal, the most changed one is added, which is that within 4 Å whose 1s level the defect moves most, up or down. In, Ga and Zn count as bonded to O within 2.65, 2.35 and 2.5 Å, and to H within 2.45, 2.2 and 2.25, and H to O within 1.3. Sites with no such form, which can be most of them, give no value. Two sites that lead to one form count once, and a quantity is over those that have it in all its methods.", "film's_making": "The film is modelled by 8 cubic, periodic and stoichiometric cells of 171 atoms, with no surface and no hydrogen of their own. A learned potential cooled each from a melt, at 10 K/ps from 1,900 to 700 K, at no pressure. r²SCAN relaxed the cells to zero pressure, though a cube keeps a shear stress of about 1 GPa, and aged them: it put a vacancy (neutral, and +2) or a proton at each O, or a hydride beside each metal atom, relaxed, undid that and relaxed again, and kept any form that was over 0.04 eV lower with no O–O or metal–metal bond. A wider search can still find lower ones. A sputtered or ALD film isn't made so, and its structure may differ.", "known_errors": "An initial-state shift can have the wrong sign beside a defect: in our first 450 or so defects, r²SCAN's hole added 0.4 to 1.0 eV at a hydroxyl, and took 0.3 to 1.0 eV from a metal with trapped electrons, 0.2 ± 0.1 from a hydride's metal and 0.1 ± 0.2 from an O beside a vacancy. Beside a charged defect that was alone, with no free carriers, the shifts would be roughly 0.2 eV higher for each positive charge and lower for each negative one, which can be 100% of them, and that isn't added. The few drawn atoms leave the zero of the shifts with a hole unsure by about 0.04 eV, or 8% of a shift of 0.5 eV. In five defects' cells, a cutoff of 600 eV or four k-points moved r²SCAN's shifts by at most 0.01 eV, or 2% of their mean size. Between gases, such shifts were within about 5% of those of PySCF with all electrons, though each metal had only two or three gases. No larger cell was tried, and no second code has repeated a film.", "lab_check": "Against hydroxyls' measured O 1s shifts in eight crystalline hydroxides and oxyhydroxides, r²SCAN's were 14% (0.16 eV) off on average, mostly too small, which passes our bar of 25%. LAK's and HSE06's were 12% off. In amorphous InGaZnO₄, ZnGa₂O₄ and ZnAl₂O₄, seven separations of O 1s from a metal's line, less the same in that metal's own oxide, were 92% (0.23 eV) off in r²SCAN, which misses that bar, though the sources themselves scatter by 0.1 to 0.3 eV. The shifts of metal–metal bonds in GaSe and InSe had the right sign and were 33% too small, but are too few for a test. No shift at a vacancy or a hydride was checked.", "summary_of": "XPS shifts", "density_g/cm³": 6.1, "cells": 8, "the Ga 2p shift of a metal with a share of the trapped electrons at charge −1 (with two electrons trapped on metals), with the hole, in eV": {"values": 5, "how_many_of_those_are_of_a_form_that": {"is shallow in r²SCAN, and may ionise in a larger cell": 2, "leaves a lasting rearrangement of the film": 3, "is of a sort that in HSE06 is almost never as stable as charge +1, except in Ga-rich films with no In": 5, "lies over another that a wider search found at its site": 1, "relaxes to another structure in HSE06": 1}, "mean": {"r²SCAN": -0.44, "LAK": -0.48, "HSE06": -0.46}, "standard_deviation": {"r²SCAN": 0.27, "LAK": 0.28, "HSE06": 0.29}, "least": {"r²SCAN": -0.78, "LAK": -0.86, "HSE06": -0.84}, "most": {"r²SCAN": -0.15, "HSE06": -0.15}}, "the Ga 2p shift of the most changed metal within 4 Å at charge +1, with the hole, in eV": {"values": 7, "how_many_of_those_are_of_a_form_that": {"leaves a lasting rearrangement of the film": 1, "lies over another that a wider search found at its site": 1}, "mean": {"r²SCAN": 0.27, "LAK": 0.29, "HSE06": 0.29}, "standard_deviation": {"r²SCAN": 0.29, "LAK": 0.3, "HSE06": 0.31}, "least": {"r²SCAN": -0.05, "LAK": -0.05, "HSE06": -0.04}, "most": {"r²SCAN": 0.78, "LAK": 0.84, "HSE06": 0.82}}, "the Ga 2p shift of the nearest metal to an H on metal at charge −1, with the hole, in eV": {"values": 8, "how_many_of_those_are_of_a_form_that": {"is of a sort that usually isn't the lowest at this charge": 8, "leaves a lasting rearrangement of the film": 2}, "mean": {"r²SCAN": -0.13, "LAK": -0.13, "HSE06": -0.15}, "standard_deviation": {"r²SCAN": 0.34, "LAK": 0.33, "HSE06": 0.35}, "least": {"r²SCAN": -0.83, "LAK": -0.78, "HSE06": -0.88}, "most": {"r²SCAN": 0.28, "LAK": 0.27, "HSE06": 0.26}, "mean_by_the_atom's_neighbours,_or_for_a_hydroxyl's_H_by_its_O's": {"3 O and 1 H (3 values)": {"r²SCAN": -0.05, "LAK": -0.06, "HSE06": -0.07}, "4 O and 1 H (4 values)": {"r²SCAN": -0.02, "LAK": -0.03, "HSE06": -0.03}}}, "the In 3d shift of a metal with a share of the trapped electrons at charge −1 (with two electrons trapped on metals), with the hole, in eV": {"values": 45, "how_many_of_those_are_of_a_form_that": {"is shallow in r²SCAN, and may ionise in a larger cell": 29, "leaves a lasting rearrangement of the film": 24, "is of a sort that in HSE06 is almost never as stable as charge +1, except in Ga-rich films with no In": 45, "lies over another that a wider search found at its site": 7, "relaxes to another structure in HSE06": 7}, "mean": {"r²SCAN": -0.39, "LAK": -0.41, "HSE06": -0.46}, "standard_deviation": {"r²SCAN": 0.29, "LAK": 0.31, "HSE06": 0.32}, "least": {"r²SCAN": -0.96, "LAK": -1.0, "HSE06": -1.13}, "most": {"LAK": 0.22}, "mean_by_the_atom's_neighbours,_or_for_a_hydroxyl's_H_by_its_O's": {"3 O (10 values)": {"r²SCAN": -0.29, "LAK": -0.29, "HSE06": -0.33}, "4 O (24 values)": {"r²SCAN": -0.39, "LAK": -0.41, "HSE06": -0.45}, "5 O (11 values)": {"r²SCAN": -0.5, "LAK": -0.53, "HSE06": -0.58}}}, "the In 3d shift of the most changed metal within 4 Å at charge +1, with the hole, in eV": {"values": 19, "how_many_of_those_are_of_a_form_that": {"leaves a lasting rearrangement of the film": 4, "lies over another that a wider search found at its site": 3}, "mean": {"r²SCAN": 0.19, "LAK": 0.21, "HSE06": 0.21}, "standard_deviation": {"r²SCAN": 0.29, "LAK": 0.3, "HSE06": 0.31}, "least": {"LAK": -0.17, "HSE06": -0.2}, "most": {"r²SCAN": 0.65, "LAK": 0.69, "HSE06": 0.69}, "mean_by_the_atom's_neighbours,_or_for_a_hydroxyl's_H_by_its_O's": {"5 O (11 values)": {"r²SCAN": 0.22, "LAK": 0.22, "HSE06": 0.25}, "6 O (8 values)": {"r²SCAN": 0.16, "LAK": 0.19, "HSE06": 0.16}}}, "the In 3d shift of the nearest metal to an H on metal at charge −1, with the hole, in eV": {"values": 14, "how_many_of_those_are_of_a_form_that": {"leaves a lasting rearrangement of the film": 4, "is of a sort that usually isn't the lowest at this charge": 14, "relaxes to another structure in HSE06": 1}, "mean": {"LAK": -0.19, "HSE06": -0.21}, "standard_deviation": {"r²SCAN": 0.23, "LAK": 0.24, "HSE06": 0.24}, "least": {"r²SCAN": -0.55, "LAK": -0.58, "HSE06": -0.57}, "most": {"r²SCAN": 0.31, "LAK": 0.28, "HSE06": 0.28}, "mean_by_the_atom's_neighbours,_or_for_a_hydroxyl's_H_by_its_O's": {"4 O and 1 H (3 values)": {"r²SCAN": -0.3, "LAK": -0.32, "HSE06": -0.33}, "5 O and 1 H (10 values)": {"HSE06": -0.21}}}, "the O 1s shift of a hydroxyl's O at charge +1, with the hole, in eV": {"values": 33, "how_many_of_those_are_of_a_form_that": {"leaves a lasting rearrangement of the film": 7, "relaxes to another structure in HSE06": 1, "lies over another that a wider search found at its site": 4}, "mean": {"r²SCAN": 1.61, "LAK": 1.74, "HSE06": 1.63}, "standard_deviation": {"r²SCAN": 0.37, "LAK": 0.38, "HSE06": 0.38}, "least": {"r²SCAN": 0.73, "LAK": 0.87, "HSE06": 0.71}, "most": {"r²SCAN": 2.35, "LAK": 2.44, "HSE06": 2.37}, "mean_by_the_atom's_neighbours,_or_for_a_hydroxyl's_H_by_its_O's": {"In2Zn (7 values)": {"r²SCAN": 1.49, "LAK": 1.63, "HSE06": 1.51}, "In3 (8 values)": {"r²SCAN": 1.69, "LAK": 1.85, "HSE06": 1.72}, "InGaZn (4 values)": {"r²SCAN": 1.49, "LAK": 1.6, "HSE06": 1.49}, "InZn2 (3 values)": {"r²SCAN": 1.49, "LAK": 1.61, "HSE06": 1.49}}}, "the O 1s shift of a hydroxyl's O at charge −1 (with two electrons trapped on metals), with the hole, in eV": {"values": 33, "how_many_of_those_are_of_a_form_that": {"is shallow in r²SCAN, and may ionise in a larger cell": 20, "leaves a lasting rearrangement of the film": 17, "is of a sort that in HSE06 is almost never as stable as charge +1, except in Ga-rich films with no In": 33, "lies over another that a wider search found at its site": 5, "relaxes to another structure in HSE06": 5}, "mean": {"r²SCAN": 1.11, "LAK": 1.22, "HSE06": 1.09}, "standard_deviation": {"r²SCAN": 0.56, "LAK": 0.58, "HSE06": 0.59}, "least": {"r²SCAN": 0.13, "LAK": 0.14, "HSE06": 0.0}, "most": {"r²SCAN": 2.46, "LAK": 2.59, "HSE06": 2.52}, "mean_by_the_atom's_neighbours,_or_for_a_hydroxyl's_H_by_its_O's": {"In2Zn (6 values)": {"r²SCAN": 1.19, "LAK": 1.29, "HSE06": 1.16}, "In3 (6 values)": {"r²SCAN": 1.19, "LAK": 1.31, "HSE06": 1.19}, "InGa (4 values)": {"r²SCAN": 1.02, "LAK": 1.14, "HSE06": 1.01}, "InGaZn (4 values)": {"r²SCAN": 1.84, "LAK": 1.93, "HSE06": 1.83}, "InZn2 (4 values)": {"r²SCAN": 0.72, "LAK": 0.79, "HSE06": 0.67}}}, "the O 1s shift of the most changed O within 4 Å at charge −1, with the hole, in eV": {"values": 32, "how_many_of_those_are_of_a_form_that": {"leaves a lasting rearrangement of the film": 9, "is of a sort that usually isn't the lowest at this charge": 32, "relaxes to another structure in HSE06": 1}, "mean": {"r²SCAN": -0.38, "LAK": -0.4, "HSE06": -0.41}, "standard_deviation": {"r²SCAN": 0.39, "LAK": 0.39, "HSE06": 0.4}, "least": {"r²SCAN": -0.96, "LAK": -0.99, "HSE06": -1.01}, "most": {"r²SCAN": 0.53, "LAK": 0.54, "HSE06": 0.54}, "mean_by_the_atom's_neighbours,_or_for_a_hydroxyl's_H_by_its_O's": {"In2GaZn (3 values)": {"r²SCAN": 0.09, "LAK": 0.09, "HSE06": 0.08}, "In2Zn (6 values)": {"r²SCAN": -0.72, "LAK": -0.74, "HSE06": -0.76}, "In2Zn2 (3 values)": {"r²SCAN": -0.68, "LAK": -0.72, "HSE06": -0.73}, "InGaZn (4 values)": {"r²SCAN": -0.32, "LAK": -0.34, "HSE06": -0.35}}}, "the Zn 2p shift of the most changed metal within 4 Å at charge +1, with the hole, in eV": {"values": 7, "how_many_of_those_are_of_a_form_that": {"leaves a lasting rearrangement of the film": 2, "relaxes to another structure in HSE06": 1}, "mean": {"r²SCAN": 0.23, "LAK": 0.24, "HSE06": 0.25}, "standard_deviation": {"r²SCAN": 0.23, "LAK": 0.23, "HSE06": 0.25}, "least": {"r²SCAN": -0.05, "LAK": -0.05, "HSE06": -0.04}, "most": {"r²SCAN": 0.67, "LAK": 0.68, "HSE06": 0.72}}, "the Zn 2p shift of the nearest metal to an H on metal at charge −1, with the hole, in eV": {"values": 10, "how_many_of_those_are_of_a_form_that": {"is of a sort that usually isn't the lowest at this charge": 10, "leaves a lasting rearrangement of the film": 3}, "mean": {"r²SCAN": -0.09, "LAK": -0.13, "HSE06": -0.12}, "standard_deviation": {"r²SCAN": 0.21, "LAK": 0.23, "HSE06": 0.22}, "least": {"r²SCAN": -0.52, "LAK": -0.57, "HSE06": -0.56}, "most": {"r²SCAN": 0.26, "LAK": 0.22, "HSE06": 0.27}}, "the change from the perfect film in the mean initial-state shift of the O other than a hydroxyl's within 4 Å of the defect at charge +1, in eV": {"values": 33, "how_many_of_those_are_of_a_form_that": {"leaves a lasting rearrangement of the film": 7, "relaxes to another structure in HSE06": 1, "lies over another that a wider search found at its site": 4}, "mean": {"r²SCAN": 0.08}, "standard_deviation": {"r²SCAN": 0.08}, "least": {"r²SCAN": -0.16}, "most": {"r²SCAN": 0.19}}, "the change from the perfect film in the mean initial-state shift of the O other than a hydroxyl's within 4 Å of the defect at charge −1 (with two electrons trapped on metals), in eV": {"values": 33, "how_many_of_those_are_of_a_form_that": {"is shallow in r²SCAN, and may ionise in a larger cell": 20, "leaves a lasting rearrangement of the film": 17, "is of a sort that in HSE06 is almost never as stable as charge +1, except in Ga-rich films with no In": 33, "lies over another that a wider search found at its site": 5, "relaxes to another structure in HSE06": 5}, "mean": {"r²SCAN": -0.07}, "standard_deviation": {"r²SCAN": 0.12}, "least": {"r²SCAN": -0.29}, "most": {"r²SCAN": 0.24}}, "the change from the perfect film in the mean initial-state shift of the O within 4 Å of the defect at charge −1, in eV": {"values": 32, "how_many_of_those_are_of_a_form_that": {"leaves a lasting rearrangement of the film": 9, "is of a sort that usually isn't the lowest at this charge": 32, "relaxes to another structure in HSE06": 1}, "mean": {"r²SCAN": -0.1}, "standard_deviation": {"r²SCAN": 0.08}, "least": {"r²SCAN": -0.21}, "most": {"r²SCAN": 0.16}}, "the change from the perfect film in the number of the cell's O other than a hydroxyl's with an initial-state shift of over +0.8 eV at charge +1": {"values": 33, "how_many_of_those_are_of_a_form_that": {"leaves a lasting rearrangement of the film": 7, "relaxes to another structure in HSE06": 1, "lies over another that a wider search found at its site": 4}, "mean": {"r²SCAN": 0.15}, "standard_deviation": {"r²SCAN": 0.71}, "least": {"r²SCAN": -1.0}, "most": {"r²SCAN": 2.0}}, "the change from the perfect film in the number of the cell's O other than a hydroxyl's with an initial-state shift of over +0.8 eV at charge −1 (with two electrons trapped on metals)": {"values": 33, "how_many_of_those_are_of_a_form_that": {"is shallow in r²SCAN, and may ionise in a larger cell": 20, "leaves a lasting rearrangement of the film": 17, "is of a sort that in HSE06 is almost never as stable as charge +1, except in Ga-rich films with no In": 33, "lies over another that a wider search found at its site": 5, "relaxes to another structure in HSE06": 5}, "mean": {"r²SCAN": -0.09}, "standard_deviation": {"r²SCAN": 0.77}, "least": {"r²SCAN": -2.0}, "most": {"r²SCAN": 1.0}}, "the change from the perfect film in the number of the cell's O with an initial-state shift of over +0.8 eV at charge −1": {"values": 32, "how_many_of_those_are_of_a_form_that": {"leaves a lasting rearrangement of the film": 9, "is of a sort that usually isn't the lowest at this charge": 32, "relaxes to another structure in HSE06": 1}, "mean": {"r²SCAN": -0.19}, "standard_deviation": {"r²SCAN": 0.54}, "least": {"r²SCAN": -2.0}, "most": {"r²SCAN": 1.0}}}